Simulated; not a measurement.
{"fragment": "O3", "formula": "O3", "covered_by": "PF3*, 3 in the cell, or 2.9 a nm²", "face": "Ru(0001)", "about": "Part of a network of reactions for the thermal atomic layer deposition of Ru on itself. The slab was cut from the crystal at rev-vdW-DF2's lattice (a = 2.711, c = 4.276 Å), and is 6.4 Å thick, with its lowest 50% of atoms held. In rev-vdW-DF2's tests of this slab with Cl, CO and an adatom, a finer k-mesh than the energies' moved an energy of adsorption by up to 0.01 eV (0.5%), a wider cell (where the site was the same) by 0.01 eV (0.6%), and more held layers by 0.07 eV (3.3%), where the percentages are of those energies' mean size.", "method": "Plane-wave PAW DFT in our DFT code. rev-vdW-DF2 made the structures and vibrations, from starts that learned potentials proposed, and r²SCAN+rVV10, optB88-vdW and RPBE are single points on those structures. optB88-vdW is close kin to rev-vdW-DF2, so their agreement shows little. RPBE has no dispersion, so it binds large fragments too weakly, to the slab and to each other. A star marks what is adsorbed. Energies are electronic, with no zero-point energy unless they say so. PET-MAD ran with D3 dispersion. The slab is Ru64, with its lowest 32 atoms held, in a cell of 1.02 nm² by 27.5 Å, with a dipole correction. Its k-mesh is 2×2 shifted for structures and 3×3 shifted for energies, which are extrapolated from a Gaussian smearing of 0.2 eV. Each energy had a search for lower electronic states. rev-vdW-DF2's also tested for a magnet, and the other methods have spin only where it found one. In a bond or a structure the slab's atoms are marked (s) and the layer's (l), and z is from the slab's highest atom under the layer alone. Atoms count as bonded within 1.22 times the sum of their covalent radii plus 0.1 Å, and hollows of different stacking aren't told apart. Wavenumbers are with the slab held still, so by the reduced mass the stretch of a bond to one of its atoms is too low, by up to about half where that atom is much the lighter. The layer is held still too, so the stretch of a heavy atom's bond to one of its light atoms can be several times too low. The layer's copies are spectators, and whatever the equation names is added to them. Every structure has that same count, which stay whole on the slab but are arranged anew, and its energy is taken against the layer alone, as its own search arranged it, which needn't be the lowest way. What is added can squeeze the spectators into the rest of a small cell, which can cost more than on a wide face at this coverage. Only a metal atom that is added, bare or in a complex, may bond to spectators, and not if one of its ligands is their like. Any other bond to one counts as another species, and so as another step. Whether such a layer would form, or last at a process's temperature, isn't tested here.", "the_layer_alone_in_rev-vdW-DF2": {"copies_by_their_bonds": {"P to 1 Ru": 3}}, "known_errors": ["Against 9 binding energies of H, O and small molecules on Ru, Rh and Ir, derived from measurements, the mean absolute error was 0.33 eV (29% of the mean size) in rev-vdW-DF2, 0.49 (43%) in r²SCAN+rVV10, 0.33 (29%) in optB88-vdW and 0.29 (25%) in RPBE. In rev-vdW-DF2, all of them were too strong. RPBE's error is mostly that of NH₃ and two alkanes, which it binds too weakly or not at all. In rev-vdW-DF2, 7 differences between them of over 0.2 eV (0.61 on average) were 25% off, and 100% had the right sign. So rev-vdW-DF2 missed our pass mark (0.2 eV and 25%, with differences under 50% off and 85% right in sign). Trends between faces are barely tested. No measured case had a halogen, a precursor or a large ligand, or was on Mo or a compound.", "That check is of clean faces. Among spectators only two values were checked, water's binding among O on Ru and CO's barrier to burning among O on Rh (with 0.44 of a layer, against the measured 0.5), and the mean absolute error was 0.18 eV (20% of the mean size) in rev-vdW-DF2, 0.33 (37%) in r²SCAN+rVV10, 0.18 (21%) in optB88-vdW and 0.27 (30%) in RPBE. These are too few for a pass.", "A lower arrangement may exist. A fragment that is no step's reactant has seldom had such a start.", "Of 161 random states and tops on covered faces, a search twice as long from another seed found one lower by over 0.1 eV for 29 (18%), by 1.12 eV at most, and only a higher one for 25. It found one for 1 of the 2 that had none.", "In 14 random cases with no spin in the narrower cells, VASP's r²SCAN+rVV10 gave the saddles' heights over their two ends within 0.008 eV of this program's on average (1.0% of their mean size), and 0.04 eV at worst."], "search": "The learned potential PET-MAD relaxed 56 starts, and then 32 changes to the lowest. The starts brought the free molecule down onto the layer or into a hole in it, so a lower form may lie behind a barrier. Some were set aside, as it broke up (42 starts); it bonded to a spectator (2 starts); a spectator broke up (2 starts). Another learned potential relaxed the lowest again. DFT relaxed 4 of the proposed structures.", "reaction": "O3(g) → O3*", "its_energy_eV": {"covered": {"rev-vdW-DF2": -0.14, "r²SCAN+rVV10": -0.16, "optB88-vdW": -0.19, "RPBE": -0.01, "range": "0.18 eV, 144% of their mean size (0.05 eV without RPBE)", "signs": "too near zero to tell"}}, "in_rev-vdW-DF2": {"bonded": "it lies clear of the slab", "bonds_to_the_slab_Å": "none, and the nearest contact is 5.85 Å", "own_bonds_Å": {"O1–O2": 1.28, "O2–O3": 1.28}, "bader_charge_e": -0.11, "bader_charges_e": {"O1": -0.15, "O2": 0.2, "O3": -0.16}, "work_function_eV": {"the_layer_alone": 5.68, "with_it": 6.1}, "wavenumbers_cm-1": "13 18 22 46 60 88 696 1026 1122", "to_the_nearest_spectators_Å": ["O3–F(l) 3.01", "O1–F(l) 3.07", "O3–F(l) 4.38"], "structure_Å": "O1 0.00 0.00 5.57; O2 1.11 0.39 6.08; O3 2.16 -0.32 5.84; F(l) 1.52 0.21 2.94; F(l) -1.56 -0.18 2.93; F(l) 4.28 2.25 3.00"}, "notes": ["On the clean face it relaxed to O2* + O*."], "doubts": ["Some of these results are doubtful; see the notes after them."], "notes_on_the_results": {"doubts": ["In rev-vdW-DF2 2 of 4 starts of O3* didn't stay as they were. The lowest of those became O2* + O*, 5.90 eV below the given state, which may be short-lived.", "On PET-MAD 46 of 56 starts of O3* broke up, so it may split where it reaches the slab, as most of those starts put it in a ready hole in the layer. Its state is only the lowest that stayed whole."]}, "run_times": ["a search for a fragment's layers with the learned potential PET-MAD (96 atoms): 1,696 s on 16 vCPUs (AMD EPYC).", "anneals by molecular dynamics, and relaxations with a learned potential, and not DFT (76 atoms): 89 s on one shared H100.", "relaxations with a learned potential, and not DFT, 2 runs (76 to 79 atoms): 2 to 4 s each on one shared H100.", "rev-vdW-DF2 relaxation of a slab in our DFT code, 8 runs (76 to 79 atoms): 71 to 867 s each on 16 vCPUs (AMD EPYC, Intel Xeon).", "rev-vdW-DF2 single point on a slab in our DFT code, with a search for lower electronic states, 4 runs (76 to 79 atoms): 37 to 762 s each on 16 vCPUs (AMD EPYC, Intel Xeon).", "a search for a fragment's poses with the learned potential PET-MAD (67 atoms): 125 s on 16 vCPUs (AMD EPYC).", "a search for a fragment's poses among spectators with the learned potential PET-MAD (79 atoms): 695 s on 16 vCPUs (Intel Xeon).", "r²SCAN+rVV10 single point on a slab in our DFT code, with a search for lower electronic states, 2 runs (76 to 79 atoms): 298 to 403 s each on 16 vCPUs (Intel Xeon).", "optB88-vdW single point on a slab in our DFT code, with a search for lower electronic states, 2 runs (76 to 79 atoms): 88 to 100 s each on 16 vCPUs (Intel Xeon).", "RPBE single point on a slab in our DFT code, with a search for lower electronic states, 2 runs (76 to 79 atoms): 43 to 51 s each on 16 vCPUs (AMD EPYC).", "rev-vdW-DF2 force constants of an adsorbate by finite differences in our DFT code (79 atoms): 316 s on 16 vCPUs (AMD EPYC)."]}